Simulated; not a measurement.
{"formula": "Na3Sr3GaP4", "space_group": "P6_3mc", "property": "band gap", "method": {"name": "HSE06, without phonons or spin–orbit coupling, but for the values that name the coupling", "program": "dft", "known_error": "In our tests on 150 semiconductors to which it gave 1 to 4 eV, HSE06 missed the measured gap by 0.3 eV on average, and was up to about 1 eV too narrow in ionic ones."}, "structure": {"cell": {"a": 9.335, "c": 7.356}, "sites": [["Na", "6c", 0.1342, 0.8658, 0], ["Sr", "6c", 0.4775, 0.5225, 0.3311], ["Ga", "2b", "1/3", "2/3", 0.7061], ["P", "2b", "1/3", "2/3", 0.0445], ["P", "6c", 0.1904, 0.8096, 0.6117]], "relaxed_in": "r²SCAN+rVV10", "starting_structure": "a measured one from the Crystallography Open Database"}, "values": {"band_gap_eV": 1.41, "gap_type": "direct", "valence_top_at": "Γ", "conduction_bottom_at": "Γ", "least_direct_gap_eV": 1.41, "band_gap_with_spin_orbit_eV": 1.41}, "ground_state": {"method": "r²SCAN+rVV10", "program": "dft", "energy_above_hull_meV_per_atom": 0, "band_gap_eV": 1.01, "magnetic_order": "none"}, "notes_on_the_results": {"notes": ["Spin–orbit coupling doesn't change the gap in r²SCAN on this structure, and so is taken not to change HSE06's."]}, "run_times": {"this_property": ["HSE06 single point with band energies (22 atoms, 36 k-points, bands at 2 k-points): 46 s on 32 vCPUs (AMD EPYC).", "r²SCAN single point, 2 runs (22 atoms): 18 s (3×3×3 k-mesh) and 32 s (80 k-points) on 4 vCPUs (AMD EPYC).", "r²SCAN single point with band energies (22 atoms, 3×3×3 k-mesh, bands at 40 k-points): 34 s on 16 vCPUs (Intel Xeon).", "r²SCAN single point with band energies (22 atoms, 3×3×3 k-mesh, bands at 3 k-points): 20 s on 4 vCPUs (AMD EPYC).", "r²SCAN+SOC single point with band energies (22 atoms, 3×3×3 k-mesh, with a search for the band edges over many further k-points): 95 s on 16 vCPUs (AMD EPYC).", "Together these used 64 vCPU-minutes.", "Of these, the runs added for a study of the band edges with spin–orbit coupling (methods run: r²SCAN, r²SCAN+SOC) used 39 vCPU-minutes.", "A calculation may also rest on runs that weren't added for it."]}}